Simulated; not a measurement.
{"formula": "Sr3LaTi2O8", "space_group": "P1", "property": "magnetic ordering temperature, exchange couplings and magnons", "method": {"name": "r²SCAN+U (U = 1.4 eV on Ti) fit to collinear orders' energies, with a classical Monte Carlo", "program": "The DFT code and UppASD 6.0.2", "known_error": "On oxides and fluorides with a U it was mostly too low, and came within a quarter of the measured ordering temperature for 7 of 9 in our first test but only 1 of 11 in a second, where it gave 0.1 to 2 times the measured one, and it was far too high for a ferromagnetic iodide."}, "notes": ["The couplings are from the energies of collinear orders, with the relaxed crystal held. 21 runs were made, in cells of up to 56 atoms. The k-meshes have 30 to 60 points.", "The Curie–Weiss temperature is much rougher than an ordering temperature, and can have the wrong sign where couplings compete.", "A coupling's neighbours are the number of such pairs that an atom of its first site has, on average.", "With the same couplings, quantum spins S would have mean-field and Curie–Weiss temperatures (S + 1)/S times as large as these classical ones.", "With a U the couplings and magnons may still be too strong. Classical spins order too low, which can hide that in the temperature.", "An element's sites are numbered as they come in the structure.", "The remaining notes are on the crystal's structure and ground state.", "r²SCAN+U can choose the wrong magnetic order, or give one to a crystal that really has none.", "A U can give moments to a compound with one d electron that really has none, as it does the metal SrVO₃, and VO₂, whose ions really pair.", "With a U, an order of the d orbitals can distort a crystal far more than it really does."], "caution": "Some of these results are doubtful; see the notes after them.", "values": {"neel_temperature_K": 81, "mean_field_temperature_K": 188, "curie_weiss_temperature_K": -166, "model_keeps_the_order": true, "magnon_bandwidth_meV": 103, "fastest_magnon_speed_km_per_s": 61, "mean_spins_with_what_they_induce_μB": {"Ti1": 1.0}, "chief_couplings": [{"pair": "Ti1–Ti1", "distance_Å": 5.58, "neighbours": 2, "spins": "opposed", "J_meV": -12.7}, {"pair": "Ti1–Ti1", "distance_Å": 5.59, "neighbours": 2, "spins": "opposed", "J_meV": -10.2}, {"pair": "Ti1–Ti1", "distance_Å": 7.9, "neighbours": 2, "spins": "parallel", "J_meV": 0.8}, {"pair": "Ti1–Ti1", "distance_Å": 7.9, "neighbours": 2, "spins": "parallel", "J_meV": 0.6}]}, "structure": {"cell": {"a": 5.575, "b": 5.592, "c": 6.798, "alpha": 89.96, "beta": 66.18, "gamma": 89.89}, "sites": [["Sr", "1a", 0, 0, 0], ["Sr", "1a", 0.2104, 0.5016, 0.5741], ["Sr", "1a", 0.4942, 0.4907, 0.0041], ["La", "1a", 0.7033, 0.9796, 0.5695], ["Ti", "1a", 0.3537, 0.9958, 0.2869], ["Ti", "1a", 0.8576, 0.4946, 0.2794], ["O", "1a", 0.0172, 0.4753, 0.9701], ["O", "1a", 0.0814, 0.2447, 0.3126], ["O", "1a", 0.1011, 0.7434, 0.2826], ["O", "1a", 0.2032, 0.9764, 0.611], ["O", "1a", 0.5195, 0.0166, 0.9518], ["O", "1a", 0.6016, 0.2498, 0.3038], ["O", "1a", 0.6162, 0.7451, 0.2742], ["O", "1a", 0.6856, 0.5388, 0.6147]], "relaxed_in": "r²SCAN+U (U = 1.4 eV on Ti)", "starting_structure": "a guess, made by putting other elements into another crystal's structure, and relaxing or resizing it with learned potentials"}, "ground_state": {"method": "r²SCAN+U", "program": "dft", "energy_above_hull_meV_per_atom": 1, "magnetic_order": "antiferromagnetic"}, "notes_on_the_results": {"notes": ["They are fitted to E = −Σ J e·e over pairs of unit vectors, so a positive J favours parallel spins. There are 7 couplings, out to 8.8 Å, which take in those of longer bonds. Of the couplings, 3 are too small to tell from none, and taken as none. The fit has no separate term for one bond within that reach, at 8.81 Å, so its coupling is either missing or taken in by others. The fit misses the energies by 0.56 meV per spin, where those energies span 46 meV per spin. So large a misfit could hide weak couplings that matter, so the results are rough.", "All of one atom's couplings add up to: Ti1 +48.7 meV. In such a sum each counts as positive where it favours this order. In the model, parallel spins lie 46 meV per spin above this order, with the structure held.", "In the model this order is stable against every small turn, so no spiral, canting or other order lies lower.", "In one direction its order has next to no stiffness, since its layers or chains are hardly coupled or since couplings cancel, and a lone layer or chain of such spins never quite orders. So the Monte Carlo's figure is only an estimate: the temperature at which the order spreads across the finite sample that was simulated, or across one of its layers. Whether and where the real crystal orders would depend on its anisotropy and on quantum fluctuations, which are left out.", "The magnons are from linear spin-wave theory without anisotropy. The long waves' speed in the slowest direction couldn't be settled.", "The remaining notes are on the crystal's structure and ground state.", "The crystal's relaxation began in space group Amm2 with 14 atoms in the primitive cell, and didn't keep that symmetry.", "The lowest calculated mixture of competing phases rests on the fitted energy of Ti, with which that metal's compounds are usually off by 0.1 eV for each of its atoms, and seldom by over 0.3. Alloys and other metal-rich compounds of Ti are left out in r²SCAN+U, and one of them might lower the mixture.", "Against the structure on which the magnetic orders were first compared, the lowest one's relaxation strains the crystal by up to 1.1%."]}, "run_times": {"this_property": ["r²SCAN+U single point, 21 runs (spin-polarised): from 51 s (28 atoms, 60 k-points) to 2.7 min (56 atoms, 36 k-points) on 16 vCPUs (AMD EPYC), summing to 43 min.", "UppASD, classical Heisenberg Monte Carlo temperature scan with the model's ground state and spin waves (2 spins and 8 couplings per cell, supercells of some thousands of spins): 33 s on 16 vCPUs (AMD EPYC).", "Together these used 12 vCPU-hours."]}}